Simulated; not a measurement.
{"formula": "NaEuTi2O6", "space_group": "Pmn2_1", "property": "relaxed structure and formation energy", "method": {"name": "r²SCAN", "program": "dft", "known_error": "On oxides and halides in our tests, it missed measured formation enthalpies by 0.07 eV per atom and volumes by 1% on average. Its competing phases and elements may have used any of our builds. Put on one zero, their energies agreed within 0.13 meV per atom in nine of ten, but about one magnetic run in fifty ended in another state."}, "notes": ["A learned potential took the relaxation's first steps, and DFT finished it. No distortion of lower symmetry was looked for, except any that an order of spins or orbitals brings, so the crystal may be unstable against one.", "The hull is built from a list of measured and predicted phases of these elements, in the same method. Most of those were relaxed by a learned potential and then loosely by DFT, which in a few left the potential's cell as it was.", "In our tests the cohesive energies of 22 transition metals missed by 0.4 eV per atom on average, and a compound carries its elements' errors in proportion.", "A label such as O1 counts that element's sites, in the structure's order.", "r²SCAN puts Eu's filled 4f levels too high, which narrows the gap of a compound of divalent Eu or closes it, and its volume can be 5% too small. It also binds trivalent Eu too weakly, by about 0.6 eV for each Eu atom beyond its usual error, in our test against measurement.", "Beside the open 4f shell of trivalent Ce, Eu or Yb, the gap in r²SCAN usually opens at the 4f levels, and was 4 to 8 times too narrow in our tests on five oxides.", "r²SCAN can choose the wrong magnetic order, or give one to a crystal that really has none."], "caution": "Some of these results are doubtful; see the notes after them.", "structure": {"cell": {"a": 7.655, "b": 5.451, "c": 5.353}, "sites": [["Na", "2a", 0, 0.2239, 0], ["Eu", "2a", 0, 0.7001, 0.496], ["Ti", "4b", 0.2477, 0.2394, 0.4898], ["O", "2a", 0, 0.2655, 0.5651], ["O", "2a", 0, 0.7701, 0.925], ["O", "4b", 0.2102, 0.9476, 0.3058], ["O", "4b", 0.2196, 0.4571, 0.2149]], "relaxed_in": "r²SCAN", "before_relaxation": {"source": "a calculated one from the Alexandria database", "space_group": "Pmn2_1", "cell": {"a": 7.735, "b": 5.519, "c": 5.431}, "sites": [["Na", "2a", 0, 0.2299, 0], ["Eu", "2a", 0, 0.7038, 0.495], ["Ti", "4b", 0.248, 0.2398, 0.4906], ["O", "2a", 0, 0.2649, 0.5634], ["O", "2a", 0, 0.7659, 0.9353], ["O", "4b", 0.2136, 0.9534, 0.3026], ["O", "4b", 0.2208, 0.4617, 0.2224]]}}, "values": {"formation_energy_eV_per_atom": -3.144, "energy_above_hull_meV_per_atom": 25, "cohesive_energy_eV_per_atom": 6.11, "band_gap_eV": 0.51, "gap_is_direct": false, "least_direct_gap_eV": 0.63, "density_g_per_cm3": 5.45, "volume_Å3_per_atom": 11.17, "magnetic_order": "ferromagnetic", "kind_of_order_is_decided_in_this_method": true, "net_moment_μB_per_formula_unit": 6.0, "dimensions_of_bonding": 3, "is_polar": true, "nearest_neighbours_Å": {"Ti–O": 1.89, "Eu–O": 2.33, "Na–O": 2.34}, "neighbours": {"Na": "10 O at 2.34 to 3.03 Å [2 more O at 3.16 Å]", "Eu": "8 O at 2.33 to 2.62 Å [2 more O at 3.08 to 3.10 Å]", "Ti": "6 O at 1.89 to 2.06 Å [TiO₆ octahedron, angles 84 to 96°]", "O1": "2 Ti at 1.94 Å (155° apart), 1 Na at 2.34 Å and 1 Eu at 2.40 Å", "O2": "2 Ti at 1.96 Å (159° apart), 1 Eu at 2.33 Å and 2 Na at 2.51 and 3.00 Å", "O3": "2 Ti at 1.89 and 2.00 Å (148° apart), 1 Eu at 2.33 Å and 2 Na at 2.62 and 2.75 Å", "O4": "2 Ti at 1.90 and 2.06 Å (160° apart), 1 Na at 2.40 Å and 2 Eu at 2.59 and 2.62 Å"}, "shortest_distances_of_other_pairs_Å": {"Eu–Ti": 3.15, "Na–Ti": 3.18, "Na–Eu": 3.71, "Ti–Ti": 3.74}, "lowest_mixture_of_other_formulas": [{"formula": "Eu2Ti2O7", "space_group": "Fd-3m", "share_of_atoms": 0.55, "formation_energy_eV_per_atom": -3.344, "structure_is_from": "the Materials Project"}, {"formula": "Na4Ti5O12", "space_group": "P-3", "share_of_atoms": 0.315, "formation_energy_eV_per_atom": -2.984, "structure_is_from": "the Materials Project"}, {"formula": "Na8Ti5O14", "space_group": "P-1", "share_of_atoms": 0.135, "formation_energy_eV_per_atom": -2.755, "structure_is_from": "the Materials Project"}], "energy_above_that_mixture_meV_per_atom": 7}, "notes_on_the_results": {"notes": ["Through its 10 O, Na shares faces with 1 Eu and 4 Ti, edges with 4 Eu and 4 Ti, and corners with 8 Na and 1 Eu. Through its 8 O, Eu shares faces with 1 Na and 2 Ti, edges with 4 Na and 4 Ti, and corners with 1 Na, 4 Eu and 2 Ti. Through its 6 O, Ti shares faces with 2 Na and 1 Eu, edges with 2 Na and 2 Eu, and corners with 1 Eu and 6 Ti (Ti–O–Ti 148 to 160°).", "The formation energy is relative to bcc Na, distorted bcc Eu (antiferromagnetic in r²SCAN), ω-Ti (lower in r²SCAN than its usual form) and O₂ molecules.", "The crystal lies 25 meV per atom above another structure of this formula, one from our own calculations in space group Pmc2_1. That structure has a formation energy of −3.169 eV per atom and 11.2 Å³ per atom, and is listed with 20 atoms in its primitive cell. On its own mesh of k-points, that structure's gap is 0.6 eV in r²SCAN (a full calculation may find another magnetic order, and a gap that differs by about 1 eV).", "Its Eu has a moment of about 6 μB, which marks it as trivalent, or nearly so. The real trivalent ion has no moment in its ground state, since its orbital moment, which is left out here, cancels its spin. r²SCAN also puts its one empty majority-spin 4f level at or just above the Fermi level, which closes any real gap or makes it far too narrow.", "The band gap is indirect, from a point near k = (0.2, 0, 0) to a point near k = (0, 0.5, 0.33). Both edges of the gap belong to the majority spin. The least direct gap within one spin lies at a point near k = (0.13, 0.48, 0.38). Here k is in the reciprocal axes of the conventional cell."]}, "run_times": {"relaxation_and_ground_state": ["The learned potential PET-OMat, first guess at the structure, which DFT may not use (20 atoms): 10 s on 4 vCPUs (AMD EPYC).", "r²SCAN single point, 5 runs (20 atoms, spin-polarised): from 35 s (36 k-points) to 73 s (96 k-points, light settings) on 4 vCPUs (Intel Xeon), summing to 4.1 min.", "r²SCAN single point, 10 runs (spin-polarised): from 18 s (20 atoms, 90 k-points, light settings) to 1.8 min (40 atoms, 96 k-points) on 16 vCPUs (Intel Xeon), summing to 7.9 min.", "r²SCAN relaxation (20 atoms, 90 k-points, spin-polarised, 7 steps): 39 s on 16 vCPUs (Intel Xeon).", "r²SCAN single point with band energies, 2 runs (20 atoms, 192 k-points, spin-polarised): 26 s (bands at 22 k-points) and 64 s (bands at 128 k-points) on 16 vCPUs (Intel Xeon).", "Together these used 3.0 vCPU-hours."]}}